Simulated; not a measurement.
{"formula": "Ba3MgNb2O9", "space_group": "P-3m1", "property": "the electronic and static permittivities, Born charges and optical vibrations at Γ", "method": {"name": "the dielectric response, starting from the crystal as relaxed in PBE+D3", "program": "our DFT code", "run_in": "PBE+D3", "as_run": ["Our DFT code calculated the response to a field and the vibrations at Γ by perturbation theory in PBE+D3, for the relaxed crystal."], "by_quantity": ["birefringence: PBE+D3, of the electrons alone, at long wavelengths; in size", "refractive index: PBE+D3, of the electrons alone, at long wavelengths"], "in_general": "Perturbation theory gives the electronic permittivity and, except in most magnets, the Born charges. Where it can't take the ground state's functional, another stands in. Harmonic vibrations give the ions' part. Against measurements, r²SCAN's electronic permittivity was typically 5% off (HSE06's 2%), at worst 31% high or 66% low, and the top frequency 3%. Across 120 crystals, r²SCAN's static permittivity was typically 4% off below 20, and 21% above. Our DFT code gives the electrons' response and force constants. A repeat uses VASP. Our own scripts take slopes where runs give only forces or Berry phases, impose symmetry and sum rules, find the modes, and apply Gonze and Lee's formulas."}, "notes": ["Our DFT code calculated the response to a field and the vibrations at Γ by perturbation theory in PBE+D3, for the relaxed crystal."], "values": {"electronic_permittivity": 4.86, "static_permittivity": 42.9, "refractive_index": 2.204, "birefringence": 0.038, "lowest_optical_vibration_at_Γ_in_cm⁻¹": 95, "highest_vibration_at_Γ_without_the_longitudinal_shift_in_cm⁻¹": 774, "highest_vibration_at_Γ_with_the_longitudinal_shift_in_cm⁻¹": 777}, "structure": {"cell": {"a": 5.781, "c": 7.095}, "sites": [["Ba", "1a", 0, 0, 0], ["Ba", "2d", "1/3", "2/3", 0.3328], ["Mg", "1b", 0, 0, 0.5], ["Nb", "2d", "1/3", "2/3", 0.8209], ["O", "3e", 0.5, 0, 0], ["O", "6i", 0.1713, 0.8287, 0.6739]], "relaxed_in": "PBE+D3", "starting_structure": "a measured one from the Crystallography Open Database"}, "notes_on_the_results": {"notes": ["Electronic permittivity ε∞, with the ions held: 4.91 in the plane of a and b and 4.75 along c, with a mean of 4.86. Well below the gap and above the vibrations, the mean gives a refractive index of 2.204, and the birefringence is 0.038, with the lower index for a field along c.", "Born charges in e, as means over directions: Ba1 +2.75 (principal values +2.02, +3.12 and +3.12), Ba2 +2.82 (principal values +2.65, +2.65 and +3.17), Mg +2.89, Nb +6.57, O1 −2.99 (principal values −5.26, −1.89 and −1.82), O2 −2.58 (principal values −3.67, −2.04 and −2.03).", "Static permittivity, with the ions free and the cell held: 49.7 in the plane of a and b and 29.3 along c, with a mean of 42.9. Of the 38.0 that the ions add to the mean, 14.2 comes from the vibration at 131 cm⁻¹ (kinetic energy 47% O, 41% Ba and 11% Nb), 11.9 from that at 192 cm⁻¹ (54% O and 41% Nb) and 3.61 from that at 271 cm⁻¹ (45% O, 28% Mg and 25% Nb). The lowest vibration that adds 0.1 or more is at 95 cm⁻¹ (95% Ba), and adds 0.88. The polar vibrations' mean frequency, weighted by what each adds and taken over inverse squares, is 155 cm⁻¹.", "Optical vibrations at Γ, without the longitudinal shift, run from 95 to 774 cm⁻¹, and number 42. The lowest one's kinetic energy is 95% Ba, and the highest one's 99% O. With the field that a long polar wave brings, the highest frequency in any direction is 777 cm⁻¹."]}, "run_times": {"this_calculation": ["Our DFT code, PBE+D3 DFPT Γ-point phonons, permittivity and Born charges with their ground state (15 atoms, 4×4×4 k-mesh, 4×4×4 k-mesh for the field's response in a reduced basis): 2.9 min on 16 vCPUs (AMD EPYC)."]}}